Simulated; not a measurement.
{"formula": "AuSn4", "space_group": "Ccce", "property": "dilute substitutional solute", "of": {"solute": "Cu"}, "method": {"name": "r²SCAN supercell, relaxed in a fixed cell and corrected for its strain", "program": "dft", "known_error": "In pure non-magnetic metals, plain r²SCAN missed 22 measured heats of solution by 0.13 eV on average and up to 0.5, 32 changes of volume by 0.6 Å³ and up to 3.8, with transition metals' the worst, and 18 bindings with a vacancy by 0.07 eV and up to 0.2, and all three heats at saturation were 0.3 to 0.7 eV too high; no compound was checked."}, "notes": ["One atom of Cu took the place of one of Au or Sn in a supercell of 60 atoms that repeats every 11.9 Å, and the atoms were relaxed in the fixed cell. Each of two unlike sites was calculated.", "The values leave out spin–orbit coupling.", "The remaining notes are on the crystal's structure and ground state.", "r²SCAN puts grey tin, the reference for Sn, about 0.1 eV per atom too far below white tin, the metal (against the real difference in Mehl et al., arXiv:2010.07168). So a metal's formation energy can be about 0.1 eV too high for each Sn atom, as our fit to measured intermetallics also finds, with a wide scatter. That changes its energy above the hull only where elemental Sn is a competing phase."], "values": {"replaces": "Au", "heat_of_solution_from_its_element_eV": 0.25, "chemical_potential_of_the_replaced_atom_for_that_heat_from_its_element_eV": -0.29, "heat_of_solution_at_saturation_eV": 0.28, "change_of_volume_Å3_per_solute_atom": -6.9}, "structure": {"origin_choice": 2, "cell": {"a": 6.577, "b": 11.854, "c": 6.538}, "sites": [["Au", "4a", 0, 0.25, 0.25], ["Sn", "16i", 0.1647, 0.1194, 0.5852]], "relaxed_in": "r²SCAN", "starting_structure": "a calculated one from the Materials Project"}, "ground_state": {"method": "r²SCAN", "program": "dft", "energy_above_hull_meV_per_atom": 85, "magnetic_order": "none"}, "notes_on_the_results": {"notes": ["Its heat of solution on Au is 0.25 eV, counted from fcc Cu (space group Fm-3m). By these energies the host lies above a mixture of other phases, and so can't grow in equilibrium. The conditions that those would set stand in for its growth, with a chemical potential, counted from the element at 0 K, of −0.29 eV for Au. The heat would be 0.52 eV on Sn. At saturation the heat on Au is 0.28 eV, with chemical potentials, counted from the elements at 0 K, of −0.03 eV for Cu and −0.29 eV for Au, in equilibrium with elemental Sn, solid Au₂Sn₃ from our own calculations and solid CuAuSn₂ from OQMD. That heat depends on how stable solid Au₂Sn₃ and solid CuAuSn₂ really are, for which only a predicted structure was used. The higher the heat at saturation, the less dissolves. The host lies 85 meV per atom above its competing phases of other formulas, and is taken as level with them for the chemical potentials, which is a convention: setting them by the host and some of those phases could move a heat by many times that much.", "With the Cu on Au, relaxing moves the nearest atoms: 8 Sn by 0.10 Å inwards. The Cu stays on the site, and as nearest neighbours has 8 Sn at 2.79 Å. By the cell's stress and the host's bulk modulus, each atom of Cu would shrink the crystal by 6.9 Å³, or 27% of a mean atom's volume. The Cu has next to no moment.", "On Sn the Cu would change the volume by −14.3 Å³, and has 7 Sn at 2.77 to 3.68 Å and 2 Au at 2.81 Å.", "No site between the atoms was calculated. Each cell was relaxed again after the Cu had been pushed 0.3 Å off its place, so that no symmetry could hold it. That gained no more than 0.02 eV. A lower form may still have been missed. Zero-point motion and the entropy of vibrations are left out."]}, "run_times": {"this_property": ["Choice of a supercell: 2 s on 16 vCPUs (AMD EPYC).", "r²SCAN single point, 7 runs: from 15 s (10 atoms, 750 k-points) to 9.8 min (60 atoms, 5×5×5 k-mesh) on 16 vCPUs (AMD EPYC), summing to 18 min.", "r²SCAN relaxation in a fixed cell, 6 runs (60 atoms, 16 k-points): from 51 s (3 steps) to 3.5 min (7 steps) on 16 vCPUs (AMD EPYC), summing to 11 min.", "Together these used 8.0 vCPU-hours.", "Its runs, timed or not, include those on the perfect crystal, but not any shared ones behind its elements' energies and its competing phases."]}}